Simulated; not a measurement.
{"formula": "CaAg6F12", "space_group": "P1", "property": "magnetic ordering temperature, exchange couplings and magnons", "method": {"name": "r²SCAN fit to collinear orders' energies, with a classical Monte Carlo", "program": "The DFT code and UppASD 6.0.2", "known_error": "Our tests had too few crystals with such spins to give its error."}, "notes": ["These values belong to the calculated collinear order, which may well not be the real one, and another order would have others.", "The couplings are from the energies of collinear orders, with the relaxed crystal held. 25 runs were made, in cells of up to 38 atoms. The k-meshes have 36 to 80 points.", "The model leaves out anisotropy, which can hold a collinear order against a small gain.", "The Curie–Weiss temperature is much rougher than an ordering temperature, and can have the wrong sign where couplings compete.", "A coupling's neighbours are the number of such pairs that an atom of its first site has, on average.", "With the same couplings, quantum spins S would have mean-field and Curie–Weiss temperatures (S + 1)/S times as large as these classical ones.", "An element's sites are numbered as they come in the structure.", "The remaining notes are on the crystal's structure and ground state.", "The crystal's structure is within 0.1 Å of space group P-1.", "r²SCAN can choose the wrong magnetic order, or give one to a crystal that really has none."], "caution": "The crystal's structure or ground state is in some doubt; see the notes after the results.", "values": {"curie_temperature_K": null, "mean_field_temperature_K": null, "curie_weiss_temperature_K": -28, "model_keeps_the_order": false, "magnon_bandwidth_meV": null, "mean_spins_with_what_they_induce_μB": {"Ag1": 1.0, "Ag6": 1.0, "Ag4": 1.0, "Ag3": 1.0}, "chief_couplings": [{"pair": "Ag1–Ag4", "distance_Å": 3.45, "neighbours": 1, "spins": "parallel", "J_meV": 4.2}, {"pair": "Ag6–Ag3", "distance_Å": 3.46, "neighbours": 1, "spins": "opposed", "J_meV": 4.0}, {"pair": "Ag6–Ag4", "distance_Å": 3.86, "neighbours": 1, "spins": "parallel", "J_meV": -7.4}, {"pair": "Ag6–Ag4", "distance_Å": 3.86, "neighbours": 1, "spins": "parallel", "J_meV": 1.4}, {"pair": "Ag1–Ag3", "distance_Å": 3.89, "neighbours": 1, "spins": "opposed", "J_meV": -16.6}]}, "structure": {"cell": {"a": 6.473, "b": 6.714, "c": 7.047, "alpha": 99.91, "beta": 99.01, "gamma": 103.01}, "sites": [["Ag", "1a", 0, 0, 0], ["Ag", "1a", 0.0827, 0.2409, 0.5606], ["Ag", "1a", 0.304, 0.5754, 0.0847], ["Ag", "1a", 0.5128, 0.1166, 0.2874], ["Ag", "1a", 0.7304, 0.4552, 0.811], ["Ag", "1a", 0.8181, 0.6992, 0.3748], ["Ca", "1a", 0.4081, 0.8475, 0.6866], ["F", "1a", 0.042, 0.7168, 0.0815], ["F", "1a", 0.0814, 0.9017, 0.5936], ["F", "1a", 0.2191, 0.2081, 0.2596], ["F", "1a", 0.299, 0.5397, 0.78], ["F", "1a", 0.4041, 0.6829, 0.3874], ["F", "1a", 0.415, 0.0167, 0.9838], ["F", "1a", 0.52, 0.1529, 0.592], ["F", "1a", 0.6007, 0.4914, 0.1129], ["F", "1a", 0.737, 0.799, 0.7822], ["F", "1a", 0.7868, 0.9888, 0.2921], ["F", "1a", 0.8487, 0.4387, 0.4873], ["F", "1a", 0.9696, 0.2631, 0.8943]], "relaxed_in": "r²SCAN", "starting_structure": "a calculated one from the Alexandria database"}, "ground_state": {"method": "r²SCAN", "program": "dft", "energy_above_hull_meV_per_atom": 44, "magnetic_order": "ferrimagnetic"}, "notes_on_the_results": {"notes": ["They are fitted to E = −Σ J e·e over pairs of unit vectors, so a positive J favours parallel spins. There are 16 couplings, out to 5.8 Å, which take in those of longer bonds. Of the couplings, 11 are too small to tell from none, and taken as none. The fit misses the energies by 0.63 meV per spin, where those energies span 17 meV per spin. So large a misfit could hide weak couplings that matter, so the results are rough. Divalent silver is like divalent copper, for which KCuF₃ came out over four times too warm, and it has hardly been tested here. One of the orders lies 4.9 meV per spin below the calculated order.", "All of one atom's couplings add up to: Ag1 +20.9, Ag6 −9.97, Ag4 −1.72, Ag3 +12.6 meV. In such a sum each counts as positive where it favours this order. In the model, parallel spins lie 6.3 meV per spin above this order, with the structure held.", "Cooled in UppASD, the model ends in a spiral or canted state, 5.7 meV per spin below this order. That gain is 67.5% of the cooled state's energy. In that state the Ag6–Ag3 pairs at 3.46 Å that are opposed in this order have a mean cosine of +1.00, and the Ag6–Ag4 pairs at 3.86 Å that are parallel in this order have a mean cosine of 0.00.", "In a classical Monte Carlo (UppASD) the cooled state orders at 1.6 K, against 71 K in mean field. Since that state isn't the collinear order that was calculated, neither of its temperatures is given as a value. Its couplings of over a twentieth of the strongest join the spins only into chains. The Monte Carlo's figure then rests on what little holds the order together, and on the shape of the sample that was simulated, so it isn't given as a value. Whether and where the real crystal orders would also depend on quantum fluctuations and on the anisotropy, which is left out. In a ferrimagnet the Curie–Weiss temperature describes only the susceptibility far above the transition, and says little about the transition itself.", "The remaining notes are on the crystal's structure and ground state.", "The crystal's relaxation moved far from the starting structure.", "The crystal's relaxation began in space group R-3 with 19 atoms in the primitive cell, and didn't keep that symmetry.", "Without a U, the gap in r²SCAN of a compound with moments on an open d shell can be several times too narrow."]}, "run_times": {"this_property": ["r²SCAN single point, 25 runs (spin-polarised): from 24 s (19 atoms, 80 k-points) to 74 s (38 atoms, 36 k-points) on 16 vCPUs (AMD EPYC), summing to 23 min.", "UppASD, classical Heisenberg Monte Carlo temperature scan with the model's ground state (4 spins and 5 couplings per cell, supercells of some thousands of spins): 1.7 min on 16 vCPUs (AMD EPYC).", "Together these used 6.5 vCPU-hours."]}}